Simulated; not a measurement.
{"material": "amorphous Sn₇₈Zn₁₅Ga₇ oxide", "nominal_atomic_percent": {"Ga": 2.49, "O": 64.48, "Sn": 27.71, "Zn": 5.33}, "how_its_cells_were_made": "The learned potential PET-MAD-S 1.6 cooled 6 melts of about 100 atoms (starting temperature 3200 to 3600 K) at 70 to 79 K/ps, with its pressure corrected to DFT's, to 45% of their starting temperature, and then to 300 K in a few ps. VASP, in r²SCAN+rVV10 without spin, then relaxed each glass's atoms and volume at 0 K. Springs kept the hot anions from pairing. So fast a quench leaves more disorder than a real glass has, and the composition may really crystallise or unmix.", "cell": "Number 3 of 6. One cell's values scatter about the glass's.", "atoms_in_the_cell": {"Ga": 4, "O": 65, "Sn": 27, "Zn": 5}, "structure": {"method": "A learned potential's quench, last relaxed in r²SCAN+rVV10 by our DFT code.", "cubic_cell_side_angstrom": 10.854, "positions_angstrom": {"Ga": [[7.67, 8.45, 2.77], [5.89, 0.08, 0.7], [1.31, 3.7, 8.09], [0.37, 9.63, 9.37]], "O": [[4.66, 7.25, 9.67], [4.62, 0.17, 2.05], [9.76, 5.97, 10.52], [9.56, 0.74, 2.39], [0.18, 9.99, 4.15], [9.12, 3.17, 6.65], [0.84, 8.03, 8.12], [6.14, 4.28, 3.14], [6.38, 1.68, 3.92], [9.09, 2.63, 10.82], [7.96, 5.26, 5.31], [2.18, 9.37, 9.79], [0.17, 5.12, 4.2], [8.74, 6.2, 7.59], [1.28, 2.48, 3.7], [6.32, 9.03, 0.8], [0.8, 3.28, 0.87], [7.58, 0.1, 10.72], [10.58, 10.69, 10.85], [0.75, 4.29, 6.48], [3.66, 0.87, 7.66], [8.95, 7.54, 3.79], [3.67, 2.96, 0.43], [7.24, 7.03, 10.36], [4.55, 9.12, 4.6], [9.69, 8.52, 9.51], [2.02, 1.12, 10.58], [3.14, 4.25, 5.58], [0.79, 5.93, 1.85], [3.07, 3.43, 8.5], [7.22, 10.06, 3.56], [5.9, 5.55, 7.76], [2.13, 6.64, 10.57], [1.26, 8.93, 1.52], [2.52, 7.06, 3.98], [2.03, 9.9, 5.87], [0.68, 5.13, 8.99], [9.2, 8.84, 6.56], [9.04, 2.89, 3.9], [5.85, 10.85, 6.23], [8.18, 0.81, 8.22], [4.42, 0.04, 10.39], [0.01, 10.52, 7.75], [3.89, 3.14, 2.98], [8.55, 5.24, 1.9], [8.68, 0.43, 5.72], [6.39, 2.05, 0.81], [0.22, 2.27, 8.67], [6.95, 9.14, 8.65], [0.39, 1.56, 5.8], [2.74, 6.26, 7.3], [3.78, 8.49, 1.4], [3.63, 0.75, 4.87], [5.92, 3.37, 6.25], [6.85, 8.07, 6.27], [1.95, 0.49, 2.27], [4.16, 8.53, 7.58], [0.1, 7.15, 5.77], [4.07, 6.09, 2.0], [5.67, 2.12, 8.97], [6.24, 7.32, 2.67], [5.12, 5.98, 5.12], [6.01, 5.04, 0.4], [8.98, 8.77, 1.47], [7.73, 3.95, 9.13]], "Sn": [[0.28, 9.09, 6.21], [5.42, 7.13, 0.72], [4.86, 4.05, 4.62], [2.75, 7.55, 8.9], [7.47, 1.95, 9.86], [9.85, 1.38, 7.25], [5.91, 7.51, 8.05], [2.28, 7.13, 1.7], [7.57, 10.01, 6.91], [5.28, 3.54, 1.5], [8.67, 7.08, 5.71], [3.9, 10.14, 6.46], [8.01, 5.14, 10.84], [1.63, 0.59, 4.43], [10.53, 9.95, 2.06], [8.27, 1.04, 3.84], [1.71, 5.83, 5.47], [0.01, 1.81, 10.63], [3.71, 1.77, 9.51], [10.66, 3.35, 4.95], [2.3, 2.51, 1.93], [2.88, 10.2, 0.72], [5.31, 0.02, 3.89], [10.28, 6.67, 8.75], [7.55, 4.42, 7.13], [7.99, 8.97, 10.47], [4.56, 7.26, 3.81]], "Zn": [[10.04, 6.14, 2.79], [7.96, 4.46, 3.52], [0.71, 5.14, 0.1], [5.39, 1.75, 7.08], [4.08, 4.79, 7.4]]}}, "density": {"method": "The volume that VASP's r²SCAN+rVV10 gave after the learned potential's quench.", "known_error": "It was 4% from the measured density (root mean square) in 45 oxide glasses and dense films.", "g_per_cm3": 6.3}, "thermal_conductivity": {"method": "Calculated by the harmonic theory of Allen and Feldman, in r²SCAN+rVV10 without spin, by our plane-wave PAW DFT code. That relaxed the cell's atoms again at its volume, to 0.003 eV/Å, and found its force constants by perturbation theory, at 500 eV and Γ. They were interpolated to 4×4×4 wavevectors, with the long-ranged forces of the Born charges. A mode's diffusivity sums its couplings to the others by the heat flux, and we gave that sum's delta function a Gaussian's standard deviation of 1 meV, which is four spacings of the lower half of the modes. The modes have Bose–Einstein statistics, and the structure is frozen at every temperature. Anharmonicity, the long free paths of sound waves, any electrons' heat and a film's interfaces are left out.", "known_error": "It usually reads low, and it failed its check on films. For about 55 bulk oxide glasses at room temperature, it gave a median 0.8 of the measured value, and 0.65 to 1.1 for eight in ten. About a quarter of those were measured as diffusivities, which we multiplied by our own heat capacities. For 19 oxide and nitride films the median was 0.8 too, but that range was 0.5 to 1.6, and it predicted the changes between one laboratory's films no better than assuming none. In–Zn and In–Ga–Zn oxides read 0.45 to 0.75, and no oxide of Hf or Zr could be checked. Other temperatures are nearly unchecked, and the cold values can be much lower still, as Si₃N₄'s was at 100 K.", "at_300_k_w_per_m_k": 0.806, "along_x_y_and_z_at_300_k_w_per_m_k": [0.861, 0.777, 0.78], "by_temperature_w_per_m_k": {"100 K": 0.447, "150 K": 0.592, "200 K": 0.69, "250 K": 0.758, "300 K": 0.806, "400 K": 0.866, "500 K": 0.898, "600 K": 0.918}}, "dielectric_response": {"method": "Perturbation theory in r²SCAN+rVV10 by our DFT code, on a shifted 2×2×2 mesh, with the ions' part from the harmonic modes at Γ. One soft mode can dominate that part in a cell.", "known_error": "These weren't themselves checked against measurements. In 356 oxide cells both constants were a median 2% above those of a method in VASP, whose static constant erred by about 25% against measured oxides. That one was 1.6 to 1.8 times too high for five of nine films with much La or Zr, and only 0.4 to 0.6 of the four highest measured constants, those of Nb₂O₅, SrTa₂O₆, LaLuO₃ and a bismuth borate.", "electronic_dielectric_constant": 4.24, "static_dielectric_constant": 13.3, "mean_born_charges_e": {"Ga": 3.01, "O": -2.06, "Sn": 4.1, "Zn": 2.23}}, "run_times": ["r²SCAN+rVV10 relaxation, perturbation theory with a field and Allen–Feldman sums in our DFT code (101 atoms): 720 s on 16 vCPUs (AMD EPYC)."]}